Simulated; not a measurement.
{"property": "adsorption energy", "adsorbate": "ZrCl4", "adsorbate_name": "zirconium tetrachloride", "adsorbate_formula": "Cl4Zr", "surface": "TiN(111), with a full layer of O in the places of the next N, and H on one O in three", "series": ["Adsorption of compounds of Zr on TiN(111), with a full layer of O in the places of the next N, and H on one O in three, changing the ligands", "Adsorption of the compounds MCl4 on TiN(111), with a full layer of O in the places of the next N, and H on one O in three, changing the central atom M", "Adsorption of ZrCl4 on the metals, nitrides and oxides that meet in selective deposition, changing the surface", "Adsorption of ZrCl4 on TiN(111), changing how the surface is ended"], "definition": "The energy of the slab with one adsorbate, less those of the relaxed clean slab and the free adsorbate, so that a negative one means binding. It has no zero-point, thermal or spin–orbit term.", "method": "Plane-wave PAW DFT, with a dipole correction and Gaussian smearing of 0.2 eV, extrapolated to none. r²SCAN+rVV10 relaxed the slabs at a cutoff of 570 eV with a shifted 2×2 mesh, and their energies are single points with a shifted 3×3 mesh. rev-vdW-DF2 and vdW-DF2 each relaxed the lowest structure and its references again, with no search of its own (so a looser form may be lower in it) and with the slab scaled to its own lattice, at 510 eV (570 for vdW-DF2). The free adsorbate is in a box, at Γ with 0.01 eV of smearing. The DFT code's cutoffs are the middle of a smooth edge, and its single points have its search for lower electronic states. The slab's runs have no spin.", "slab": "The slab was cut from the bulk crystal, with 7 atomic layers, of which 4 are Ti. The lowest 3 are held at the bulk's places. A held layer of O covers its back. Its cell has 48 Ti, 36 N, 24 O and 4 H, and one adsorbate on one side, which is 1.08 per nm².", "search": "The learned potential PET-MAD with D3 and another learned potential proposed poses from 208 starts and 48 further moves. DFT took a few steps in 8 trials, and went on to relax 2. The search was for the whole molecule, and didn't look for its reactions, whose products may lie much lower. Starts were put in contact, so a barrier may lie between the gas and a structure here.", "known_errors": "This sort of face wasn't checked against measurements. On others r²SCAN+rVV10 mostly bound small adsorbates too strongly, with mean errors of 23% for atoms, radicals and CO on bare metals, 31% for other molecules there and 41% on bare conducting compounds. Against the RPA on its own structures, on Cu, Ru, Mo and TiN, r²SCAN+rVV10 bound molecules more strongly by 0.42 eV on average (44%, in 38 cases), and atoms and radicals by 0.45 eV (12%, in 17). rev-vdW-DF2 did so by 21% and 13%. In 70 random cases, two searches that were at least as thorough as this one differed by over 0.05 eV in five (by up to 1.2 eV, or about 50%), and in a sixth only one of them found a minimum with the molecule whole. So a lower structure is missed in a few per cent or more. In 25 cases, 1.3 to 2 times the area moved the energy by 0.02 eV on average (1%), and 0.19 at most. On ten metallic faces two more held layers moved CO's and O's energies by 0.06 eV on average (2%), and by 0.13 at most.", "notes": ["The full, ordered layer is an idealised ending."], "adsorption_energy_eV": {"r²SCAN+rVV10": -1.35, "rev-vdW-DF2": -1.15, "vdW-DF2": -0.93}, "agreement": "The 3 functionals agree on the sign. They span 0.42 eV, or 31% of r²SCAN+rVV10's value.", "log10_of_the_desorption_rate_per_s": {"about": "Only an estimate, which takes the binding energy for the barrier. Its prefactor of 1e16 per second is assumed, and could be off by two or three powers of ten. Each 0.1 eV of error in the energy is about another, and r²SCAN+rVV10 mostly binds too strongly, so the true rate is probably higher, and may lie outside the range. A reaction may come first.", "150 °C": {"r²SCAN+rVV10": 0, "range_over_the_functionals": [0, 5]}, "300 °C": {"r²SCAN+rVV10": 4, "range_over_the_functionals": [4, 8]}}, "in_r²SCAN+rVV10": {"geometry": {"about": "A bond here is a distance within 0.4 Å of the sum of two covalent radii, or 0.3 Å with H.", "binding": "Its Zr is bonded to 1 O of the surface. It accepts 3 hydrogen bonds.", "bonds_to_the_surface": {"adsorbate Zr (which had bonds to 4 Cl) to surface O (which had bonds to 3 Ti)": {"ang": [2.04], "bond_index_ICOBI": [0.75]}}, "hydrogen_bonds_ang": [{"surface O–H···Cl": 2.06}, {"surface O–H···Cl": 2.08}, {"surface O–H···Cl": 2.09}], "height_of_its_lowest_Zr_over_the_outermost_O_ang": 2.22, "its_most_changed_bonds_free_and_adsorbed_ang": {"Zr–Cl": [[2.323, 2.448], [2.323, 2.447], [2.324, 2.438], [2.323, 2.377]]}, "largest_move_in_the_slab_but_for_H_ang": {"O": 0.22}, "shortest_distance_to_its_periodic_images_ang": 5.54}, "parts_of_the_energy_eV": {"straining_the_slab": 0.64, "straining_the_adsorbate": 2.33, "between_its_periodic_images_without_the_slab": 0.03, "joining_the_two_in_those_shapes": -4.35}, "rVV10's_term_within_the_whole_eV": -0.57, "bader_charges_e": {"net_on_the_adsorbate's_atoms": -0.07, "at_its_closest_bonds_before_and_after": {"adsorbate Zr (which had bonds to 4 Cl)": [2.35, 2.45], "surface O (which had bonds to 3 Ti)": [-1.23, -1.35]}}, "dipole_of_the_free_adsorbate_debye": 0.01, "work_function_clean_and_covered_eV": [3.53, 5.61], "vibrations": {"about": "Harmonic and unscaled. The slab is fixed but for atoms bonded to the adsorbate (unless 6.5 or more times as heavy as their partner), so some modes are partly the slab's. The zero-point change is with all of it fixed. The adsorbed list has only modes with over 12% of their kinetic energy on the adsorbate, so it may lack the Zr–O stretching against the surface, in which mostly the slab's lighter atom moves. Modes against the surface are rough, and those under 100 cm⁻¹ aren't listed.", "free_per_cm": [425, 423, 422, 373, 105, 104, 104], "adsorbed_per_cm": [377, 361, 352, 333, 327, 273, 182, 174, 150, 147, 125, 118, 115], "change_of_zero_point_energy_on_adsorption_eV": 0.03}, "other_relaxed_structures": [{"binding": "Its Zr is bonded to 1 O of the surface. It accepts 3 hydrogen bonds.", "closest_bonds": ["adsorbate Zr (which had bonds to 4 Cl) to surface O (which had bonds to 3 Ti), 2.29 Å"], "energy_from_the_same_zero_eV": -1.05}], "structure": {"about": "In Å, from the slab's nearest atom, with z along the outward normal.", "cell_ang": [[10.347, 0.0, 0.0], [-5.174, 8.961, 0.0], [0.0, 0.0, 31.0]], "adsorbate": ["Zr 0.00 0.08 2.04", "Cl 0.00 2.33 2.78", "Cl -2.40 0.09 2.52", "Cl 2.40 0.08 2.51", "Cl 0.00 -2.25 2.79"], "nearest_atoms_of_the_slab": ["O 0.00 0.00 0.00", "H 0.00 -2.95 0.86", "H -2.63 1.31 0.85", "H 2.62 1.32 0.85", "O 2.60 1.48 -0.13", "O -2.60 1.48 -0.13", "O 0.00 -3.02 -0.13", "O 0.00 2.97 -0.25", "O 2.58 -1.52 -0.25", "O -2.58 -1.52 -0.24", "Ti 0.83 1.50 -1.26", "Ti -1.72 -0.07 -1.27", "Ti 0.90 -1.48 -1.26"]}}, "as_the_other_functionals_relaxed_it": {"rev-vdW-DF2": {"lattice_longer_by_percent": 0.1, "bond_from_its_Zr_to_O_ang": 2.05}, "vdW-DF2": {"lattice_longer_by_percent": 2.5, "bond_from_its_Zr_to_O_ang": 2.1}}, "orbital_levels_from_the_vacuum_eV": {"about": "An empty level within 1.2 eV of the vacuum is left out.", "r²SCAN+rVV10": {"free_adsorbate": {"highest_filled": -8.67, "lowest_empty": -3.37}}}, "runs_below": "They are those on the slab with its adsorbate, and any that ran out of memory. The references' had like inputs, and are left out with their warnings. The first steps were stopped after six on purpose, which the DFT code can call a failure.", "run_times": ["relaxations with a learned potential, and not DFT (117 atoms): 21 s on one shared H100.", "search for poses with the learned potential PET-MAD-S 1.6.0 and D3 (117 atoms): 1,317 s on 16 vCPUs (AMD EPYC).", "r²SCAN+rVV10 first steps from several poses in the DFT code, 2 runs (117 atoms): 891 to 1,119 s each on 8 vCPUs (AMD EPYC).", "r²SCAN+rVV10 relaxation, 2 runs (117 atoms): 98 to 358 s each on 8 vCPUs (AMD EPYC).", "r²SCAN+rVV10 forces at displaced structures, for vibrations, in the DFT code (117 atoms): 3,105 s on 8 vCPUs (AMD EPYC).", "run in the DFT code that needed more memory, 2 runs: 444 to 812 s each on 8 vCPUs (AMD EPYC).", "r²SCAN+rVV10 single point (117 atoms): 594 s on 16 vCPUs (AMD EPYC).", "r²SCAN+rVV10 single point (117 atoms): 492 s on 8 vCPUs (AMD EPYC).", "rev-vdW-DF2 relaxation (117 atoms): 190 s on 8 vCPUs (AMD EPYC).", "rev-vdW-DF2 single point (117 atoms): 153 s on 8 vCPUs (AMD EPYC).", "vdW-DF2 relaxation (117 atoms): 301 s on 8 vCPUs (AMD EPYC).", "vdW-DF2 single point (117 atoms): 132 s on 16 vCPUs (AMD EPYC)."]}